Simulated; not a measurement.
{"formula": "SiTe2", "space_group": "I-42d", "property": "spin–orbit splittings at the band edges", "method": {"name": "r²SCAN with spin–orbit coupling", "program": "dft", "known_error": "In our tests on 11 semiconductors with no atom heavier than tellurium, r²SCAN's split-off energies were typically 5% under the measured ones (in Carrier and Wei, arXiv:cond-mat/0403409), while its gaps are usually too narrow, and its spin splittings have had only one test against measurement (Sakano et al., arXiv:1205.3005)."}, "notes": ["The bands, and so the gap, were made self-consistent with spin–orbit coupling, with no atom moved.", "Coordinates of k are in the reciprocal axes of the conventional cell.", "The remaining notes are on the crystal's structure and ground state.", "Without spin–orbit coupling, a narrow gap in r²SCAN+rVV10 of a compound of Sb, Te, Hg or Tl can be too wide as well as too narrow.", "With spin–orbit coupling a gap in r²SCAN+rVV10 is usually too narrow, so it needn't be nearer the real one than the gap without."], "caution": "Some of these results are doubtful; see the notes after them.", "structure": {"cell": {"a": 6.337, "c": 9.912}, "sites": [["Si", "4a", 0, 0, 0], ["Te", "8d", 0.2403, 0.25, 0.125]], "relaxed_in": "r²SCAN+rVV10", "starting_structure": "a calculated one from the Open Quantum Materials Database"}, "values": {"r²SCAN_gap_without_the_coupling_eV": 1.2, "r²SCAN_gap_with_the_coupling_eV": 1.03, "valence_top_at": "near k = (0.04, 0, 0)", "conduction_bottom_at": "near k = (0, 0, 0.92)", "valence_spin_splitting_meV": 58, "valence_spin_splitting_coefficient_α_eV_Å": 0.69, "conduction_spin_splitting_meV": 0}, "ground_state": {"method": "r²SCAN+rVV10", "program": "dft", "energy_above_hull_meV_per_atom": 3, "magnetic_order": "none"}, "notes_on_the_results": {"notes": ["Without the coupling, the valence edge at Γ has three levels within 467 meV. With it, the second pair of levels there lies 382 meV lower than the first, and the third 1.07 eV lower. The closest fit to one threefold level has a split-off energy of 808 meV. That doesn't count as a value, since levels so far apart may be unrelated, and fit by chance.", "Without the coupling, the conduction edge isn't a threefold level that lies clear of the other bands, so it gets no split-off energy.", "Spins at the valence edge: the band's two branches lie 58 meV apart. The edge lies 0.041 Å⁻¹ from Γ, where time reversal makes them meet, and 15 meV higher than the band there. Near Γ they part by 2αk, with a linear coefficient α of 0.69 eV Å across [0 0 1] and next to nothing along it. The spins turn the opposite way to k as k goes round the point, in Dresselhaus's pattern. Their component along any one axis makes up at most 50% of their squared length, with each direction of k weighted by its splitting squared. By the same measure, Rashba's pattern makes up 0%.", "Spins at the conduction edge: the band's two branches lie within 1 meV of each other. The edge lies 0.053 Å⁻¹ from the zone-boundary point k = (0, 0, 1), where time reversal makes them meet, and 34 meV lower than the band there. That is more than the splitting, so the edge has been moved by something else, and no linear coefficient describes it."]}, "run_times": {"this_property": ["r²SCAN single point, 2 runs (6 atoms): 6 s (75 k-points) and 10 s (200 k-points) on 4 vCPUs (AMD EPYC).", "r²SCAN single point with band energies, 3 runs (6 atoms, 75 k-points): from 8 s (bands at 19 k-points) to 14 s (bands at 59 k-points) on 4 vCPUs (AMD EPYC), summing to 30 s.", "r²SCAN+SOC single point with band energies (6 atoms, 75 k-points, with a search for the band edges over many further k-points): 19 s on 16 vCPUs (AMD EPYC).", "Together these used 8.1 vCPU-minutes."]}}